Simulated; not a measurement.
{"formula": "CaPtO3", "space_group": "Cmcm", "property": "formation and cohesive energy", "units": {"formation energy": "eV per atom", "cohesive energy": "eV per atom"}, "notes": ["The measured volume is a single paper's, mostly at room temperature, and other papers' can differ from it by 1 or 2%.", "These energies are for 0 K, without zero-point motion, and without spin–orbit coupling unless their method names it.", "The starting structure is a measured one from the Crystallography Open Database, with 10 atoms in the primitive cell.", "A method without structure_from relaxed the crystal itself. Its time sums all of its runs on this crystal, with any search of magnetic orders. A method with structure_from starts from that ground state, whose runs its time leaves out, and so does one with relaxed_again_from, which then relaxes the crystal by its own method. Runs on elements and free atoms, which many crystals share, are mostly left out too. Machines differ, so like runs' times can differ severalfold. K-points are counted before symmetry."], "calculated": {"the local density approximation": [{"method": "LDA", "program": "our DFT code", "notes": ["Its PAW files were made for PBE, and in tests two programs' LDA formation energies typically differed by 0.01 eV per atom, and by 0.02 in oxides."], "values": {"formation energy": -1.959}, "volume_above_measured_percent": -4.2, "vCPU_hours": 0.034, "longest_run": "Our DFT code, LDA relaxation (10 atoms, 96 k-points, 6 steps): 6 s on 4 vCPUs (AMD EPYC)"}], "GGAs": [{"method": "BLYP", "program": "our DFT code", "values": {"formation energy": -1.682}, "volume_above_measured_percent": 7.3, "vCPU_hours": 0.03, "longest_run": "Our DFT code, BLYP relaxation (10 atoms, 96 k-points, 7 steps): 6 s on 4 vCPUs (AMD EPYC)"}, {"method": "PBE", "program": "our DFT code", "values": {"formation energy": -1.578}, "volume_above_measured_percent": 3.3, "vCPU_hours": 0.036, "longest_run": "Our DFT code, PBE single point with band energies (10 atoms, 96 k-points, bands at 101 k-points): 9 s on 4 vCPUs (AMD EPYC)"}, {"method": "PBEsol", "program": "our DFT code", "values": {"formation energy": -1.679}, "volume_above_measured_percent": -1.0, "vCPU_hours": 0.031, "longest_run": "Our DFT code, PBEsol single point (10 atoms, 96 k-points, spin-polarised): 6 s on 4 vCPUs (AMD EPYC)"}, {"method": "revPBE", "program": "our DFT code", "values": {"formation energy": -1.415}, "volume_above_measured_percent": 5.8, "vCPU_hours": 0.03, "longest_run": "Our DFT code, revPBE relaxation (10 atoms, 96 k-points, 7 steps): 6 s on 4 vCPUs (AMD EPYC)"}, {"method": "RPBE", "program": "our DFT code", "values": {"formation energy": -1.399}, "volume_above_measured_percent": 6.7, "vCPU_hours": 0.038, "longest_run": "Our DFT code, RPBE single point with band energies (10 atoms, 96 k-points, bands at 101 k-points): 9 s on 4 vCPUs (AMD EPYC)"}], "GGAs with dispersion forces": [{"method": "BEEF-vdW", "program": "VASP 6.6.1", "values": {"formation energy": -1.596}, "volume_above_measured_percent": 5.0, "notes_on_the_results": {"notes": ["Its formation energy is from fcc Ca (space group Fm-3m), fcc Pt (space group Fm-3m, ferromagnetic in BEEF-vdW, unlike the real metal) and O₂ molecules."]}}, {"method": "optB86b-vdW", "program": "VASP 6.6.1", "values": {"formation energy": -1.785}, "volume_above_measured_percent": 0.7}, {"method": "optB88-vdW", "program": "VASP 6.6.1", "values": {"formation energy": -1.859}, "volume_above_measured_percent": 2.0}, {"method": "PBE+D3", "program": "our DFT code", "values": {"formation energy": -1.65}, "volume_above_measured_percent": 0.7, "vCPU_hours": 0.038, "longest_run": "Our DFT code, PBE+D3 single point with band energies (10 atoms, 96 k-points, bands at 101 k-points): 9 s on 4 vCPUs (AMD EPYC)"}, {"method": "rev-vdW-DF2", "program": "VASP 6.6.1", "values": {"formation energy": -1.766}, "volume_above_measured_percent": 1.0}, {"method": "revPBE+D3", "program": "our DFT code", "values": {"formation energy": -1.558}, "volume_above_measured_percent": 0.6, "vCPU_hours": 0.037, "longest_run": "Our DFT code, revPBE+D3 relaxation (10 atoms, 96 k-points, 6 steps): 7 s on 4 vCPUs (AMD EPYC)"}, {"method": "rVV10", "program": "VASP 6.6.1", "values": {"formation energy": -1.809}, "volume_above_measured_percent": 4.3}, {"method": "vdW-DF-cx", "program": "VASP 6.6.1", "values": {"formation energy": -1.73}, "volume_above_measured_percent": -0.4}, {"method": "vdW-DF2", "program": "VASP 6.6.1", "values": {"formation energy": -1.901}, "volume_above_measured_percent": 9.3}, {"method": "vdW-DF3-opt2", "program": "VASP 6.6.1", "values": {"formation energy": -1.805}, "volume_above_measured_percent": 0.4}], "meta-GGAs": [{"method": "LAK", "program": "VASP 6.6.1", "values": {"formation energy": -1.84}, "volume_above_measured_percent": 3.0, "notes_on_the_results": {"notes": ["Its formation energy is from fcc Ca (space group Fm-3m), fcc Pt (space group Fm-3m, ferromagnetic in LAK, unlike the real metal) and O₂ molecules."]}}, {"method": "MS2", "program": "VASP 6.6.1", "values": {"formation energy": -1.664}, "volume_above_measured_percent": 0.1}, {"method": "revTPSS", "program": "VASP 6.6.1", "notes": ["In our tests this functional took one or more elements, which it isn't run on, to energies that seem too low by over 0.1 eV per atom. A compound could do the same."], "values": {"formation energy": -1.597}, "volume_above_measured_percent": 0.7}, {"method": "r²SCAN", "program": "our DFT code", "values": {"formation energy": -1.793, "cohesive energy": 5.05}, "volume_above_measured_percent": 0.2, "vCPU_hours": 0.069, "longest_run": "Our DFT code, r²SCAN single point with band energies (10 atoms, 96 k-points, bands at 101 k-points): 13 s on 4 vCPUs (AMD EPYC)"}, {"method": "r²SCAN", "program": "VASP 6.6.1", "values": {"formation energy": -1.799, "cohesive energy": 5.03}, "volume_above_measured_percent": 0.2}, {"method": "r²SCAN+D3", "program": "our DFT code", "values": {"formation energy": -1.831}, "volume_above_measured_percent": -0.9, "vCPU_hours": 0.044, "longest_run": "Our DFT code, r²SCAN+D3 single point with band energies (10 atoms, 96 k-points, bands at 101 k-points): 10 s on 4 vCPUs (AMD EPYC)"}, {"method": "r²SCAN+D4", "program": "our DFT code", "values": {"formation energy": -1.825}, "volume_above_measured_percent": -0.6, "vCPU_hours": 0.042, "longest_run": "Our DFT code, r²SCAN+D4 single point (10 atoms, 400 k-points): 10 s on 4 vCPUs (AMD EPYC)"}, {"method": "r²SCAN+rVV10", "program": "our DFT code", "values": {"formation energy": -1.849, "cohesive energy": 5.23}, "volume_above_measured_percent": -0.9, "vCPU_hours": 0.049, "longest_run": "Our DFT code, r²SCAN+rVV10 single point (10 atoms, 96 k-points, spin-polarised): 9 s on 4 vCPUs (AMD EPYC)"}, {"method": "SCAN", "program": "VASP 6.6.1", "values": {"formation energy": -1.875}, "volume_above_measured_percent": -0.6, "notes_on_the_results": {"notes": ["Its formation energy is from fcc Ca (space group Fm-3m), fcc Pt (space group Fm-3m, ferromagnetic in SCAN, unlike the real metal) and O₂ molecules."]}}, {"method": "r²SCAN+rVV10, corrected for spin–orbit coupling", "program": "our DFT code", "structure_from": "r²SCAN+rVV10", "spin_orbit_shift_from": {"formation energy": "r²SCAN+rVV10+SOC in our DFT code"}, "values": {"formation energy": -1.866}, "vCPU_hours": 0.031, "longest_run": "Our DFT code, r²SCAN+rVV10+SOC single point with band energies (10 atoms, 81 k-points, bands at 13 k-points): 7 s on 16 vCPUs (Intel Xeon)"}, {"method": "r²SCAN, corrected for spin–orbit coupling", "program": "our DFT code", "structure_from": "r²SCAN", "spin_orbit_shift_from": {"formation energy": "r²SCAN+SOC in our DFT code"}, "values": {"formation energy": -1.811}, "vCPU_hours": 0.019, "longest_run": "Our DFT code, r²SCAN+SOC single point with band energies (10 atoms, 81 k-points, bands at 14 k-points): 17 s on 4 vCPUs (AMD EPYC)"}], "hybrid functionals": [{"method": "B3LYP", "program": "our DFT code", "values": {"formation energy": -1.76}, "volume_above_measured_percent": 3.1, "vCPU_hours": 0.24, "longest_run": "Our DFT code, B3LYP relaxation (10 atoms, 48 k-points, 6 steps): 28 s on 16 vCPUs (AMD EPYC)", "notes_on_the_results": {"notes": ["Its formation energy is from fcc Ca (space group Fm-3m), fcc Pt (space group Fm-3m, ferromagnetic in the lowest state that our search found in B3LYP, unlike the real metal) and O₂ molecules."]}}, {"method": "HSE06", "program": "our DFT code", "values": {"formation energy": -1.616}, "volume_above_measured_percent": -0.4, "vCPU_hours": 0.3, "longest_run": "Our DFT code, HSE06 single point with band energies (10 atoms, 96 k-points, bands at 4 k-points): 24 s on 16 vCPUs (Intel Xeon)", "notes_on_the_results": {"notes": ["Its formation energy is from fcc Ca (space group Fm-3m), fcc Pt (space group Fm-3m, ferromagnetic in the lowest state that our search found in HSE06, unlike the real metal; the moments lower it by about 40 meV per atom) and O₂ molecules."]}}, {"method": "HSE06+D3", "program": "our DFT code", "values": {"formation energy": -1.686}, "volume_above_measured_percent": -3.3, "vCPU_hours": 0.22, "longest_run": "Our DFT code, HSE06 single point with band energies (10 atoms, 96 k-points, bands at 4 k-points): 19 s on 16 vCPUs (AMD EPYC)", "notes_on_the_results": {"notes": ["Its formation energy is from fcc Ca (space group Fm-3m), fcc Pt (space group Fm-3m, ferromagnetic in the lowest state that our search found in HSE06+D3, unlike the real metal; the moments lower it by about 40 meV per atom) and O₂ molecules."]}}, {"method": "HSEsol", "program": "our DFT code", "values": {"formation energy": -1.719}, "volume_above_measured_percent": -3.2, "vCPU_hours": 0.87, "longest_run": "Our DFT code, HSEsol relaxation (10 atoms, 48 k-points, 5 steps): 2.2 min on 16 vCPUs (AMD EPYC)", "notes_on_the_results": {"notes": ["Its formation energy is from fcc Ca (space group Fm-3m), fcc Pt (space group Fm-3m, ferromagnetic in the lowest state that our search found in HSEsol, unlike the real metal) and O₂ molecules."]}}, {"method": "PBE0", "program": "our DFT code", "values": {}, "volume_above_measured_percent": -0.5, "vCPU_hours": 0.38, "longest_run": "Our DFT code, PBE0 relaxation (10 atoms, 48 k-points, 5 steps): 43 s on 16 vCPUs (Intel Xeon)"}, {"method": "r²SCAN0", "program": "our DFT code", "values": {}, "volume_above_measured_percent": -2.0, "vCPU_hours": 0.27, "longest_run": "Our DFT code, r²SCAN0 relaxation (10 atoms, 48 k-points, 6 steps): 27 s on 16 vCPUs (AMD EPYC)"}, {"method": "r²SCANh", "program": "our DFT code", "values": {"formation energy": -1.787}, "volume_above_measured_percent": -0.7, "vCPU_hours": 0.41, "longest_run": "Our DFT code, r²SCANh relaxation (10 atoms, 48 k-points, 5 steps): 56 s on 16 vCPUs (AMD EPYC)", "notes_on_the_results": {"notes": ["Its formation energy is from fcc Ca (space group Fm-3m), fcc Pt (space group Fm-3m, ferromagnetic in the lowest state that our search found in r²SCANh, unlike the real metal) and O₂ molecules."]}}, {"method": "HSE06, corrected for spin–orbit coupling", "program": "our DFT code", "structure_from": "HSE06", "spin_orbit_shift_from": {"formation energy": "r²SCAN+SOC in our DFT code"}, "values": {"formation energy": -1.633}, "vCPU_hours": 0.57, "longest_run": "Our DFT code, HSE06+SOC single point with band energies (10 atoms, 48 k-points, bands at 3 k-points): 2.1 min on 16 vCPUs (AMD EPYC)", "notes_on_the_results": {"notes": ["Its formation energy is from fcc Ca (space group Fm-3m), fcc Pt (space group Fm-3m, ferromagnetic in the lowest state that our search found in HSE06, unlike the real metal; the moments lower it by about 40 meV per atom) and O₂ molecules."]}}]}, "without_a_value": [{"methods": ["AM05 in VASP"], "why": "It ran, and gave no value of this that we count. Its report says: Elemental O couldn't be calculated in AM05, so there is no formation energy."}, {"methods": ["OFR2 in VASP"], "why": "Our set-up doesn't run it."}]}